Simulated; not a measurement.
{"formula": "Nb4W4Mo3", "space_group": "C2/m", "property": "relaxed structure and formation energy", "method": {"name": "r²SCAN", "program": "dft", "known_error": "On alloys and other crystals with few anions or none in our tests, it missed measured formation enthalpies by 0.05 eV per atom and volumes by 1.5% on average. Its competing phases and elements may have used any of our builds. Put on one zero, their energies agreed within 0.13 meV per atom in nine of ten, but about one magnetic run in fifty ended in another state."}, "notes": ["A learned potential took the relaxation's first steps, and DFT finished it. No distortion of lower symmetry was looked for, except any that an order of spins or orbitals brings, so the crystal may be unstable against one.", "The values with spin–orbit coupling rest on a further run, with no atom moved. All the others leave it out.", "The hull is built from a list of measured and predicted phases of these elements, in the same method. Most of those were relaxed by a learned potential and then loosely by DFT, which in a few left the potential's cell as it was.", "In our tests the cohesive energies of 22 transition metals missed by 0.4 eV per atom on average, and a compound carries its elements' errors in proportion.", "The states at the Fermi level are averaged over about 0.1 eV.", "A label such as Nb1 counts that element's sites, in the structure's order.", "The formation energy is relative to bcc Nb, bcc W and bcc Mo.", "Our list of phases has no other structure of this formula, so none was compared."], "values": {"formation_energy_eV_per_atom": -0.065, "energy_above_hull_meV_per_atom": 37, "cohesive_energy_eV_per_atom": 6.84, "band_gap_eV": 0.0, "states_at_fermi_level_per_eV_per_atom": 0.44, "unenhanced_sommerfeld_coefficient_mJ_per_K2_per_mol_of_atoms": 1.04, "density_g_per_cm3": 12.79, "volume_Å3_per_atom": 16.46, "magnetic_order": "none", "formation_energy_with_spin_orbit_eV_per_atom": -0.057, "band_gap_with_spin_orbit_eV": 0.0, "states_at_fermi_level_with_spin_orbit_per_eV_per_atom": 0.44, "dimensions_of_bonding": 3, "is_polar": false, "nearest_neighbours_Å": {"Nb–Mo": 2.73, "W–W": 2.74, "W–Mo": 2.75, "Nb–Nb": 2.78}, "neighbours": {"Nb1": "6 Mo (3 at 2.73 to 2.77 and 3 at 3.20 to 3.21 Å), 6 W (3 at 2.78 and 3 at 3.18 Å) and 2 Nb at 2.78 Å", "Nb2": "6 Nb (2 at 2.78, 2 at 2.79 and 2 at 3.23 Å), 6 W (3 at 2.80 to 2.84 and 3 at 3.21 to 3.26 Å) and 2 Mo at 2.80 and 3.22 Å", "W1": "4 Mo (2 at 2.76 and 2 at 3.22 Å), 8 Nb at 2.78 to 3.26 Å and 2 W at 2.78 Å", "W2": "4 W (1 at 2.74, 2 at 2.78 and 1 at 3.15 Å), 6 Mo (3 at 2.75 to 2.76 and 3 at 3.20 to 3.22 Å) and 4 Nb (2 at 2.78 and 2 at 3.18 Å)", "Mo1": "4 Nb (2 at 2.73 and 2 at 3.20 Å), 8 W (4 at 2.76 and 4 at 3.20 Å) and 2 Mo at 2.78 Å", "Mo2": "6 W (1 at 2.75, 2 at 2.76 and 3 at 3.22 Å), 6 Nb (3 at 2.77 to 2.80 and 3 at 3.21 to 3.22 Å) and 2 Mo at 2.78 Å"}, "lowest_mixture_of_other_formulas": [{"formula": "Nb3W2Mo3", "space_group": "Immm", "share_of_atoms": 0.727, "formation_energy_eV_per_atom": -0.117, "structure_is_by_analogy": true}, {"formula": "NbW3", "space_group": "Fm-3m", "share_of_atoms": 0.182, "formation_energy_eV_per_atom": -0.062, "structure_is_by_analogy": true}, {"formula": "NbW", "space_group": "Fd-3m", "share_of_atoms": 0.091, "formation_energy_eV_per_atom": -0.058, "structure_is_from": "OQMD"}], "energy_above_that_mixture_meV_per_atom": 37}, "structure": {"cell": {"a": 28.853, "b": 4.528, "c": 2.778, "beta": 93.62}, "sites": [["Nb", "4i", 0.0897, 0, 0.7361], ["Nb", "4i", 0.2733, 0, 0.1794], ["W", "4i", 0.1802, 0, 0.4495], ["W", "4i", 0.4554, 0, 0.6411], ["Mo", "2a", 0, 0, 0], ["Mo", "4i", 0.3649, 0, 0.9029]], "relaxed_in": "r²SCAN", "before_relaxation": {"source": "a calculated one from the Alexandria database", "space_group": "C2/m", "cell": {"a": 28.934, "b": 4.536, "c": 2.806, "beta": 93.7}, "sites": [["Nb", "4i", 0.0898, 0, 0.733], ["Nb", "4i", 0.2734, 0, 0.1809], ["W", "4i", 0.1802, 0, 0.4476], ["W", "4i", 0.4554, 0, 0.6416], ["Mo", "2a", 0, 0, 0], ["Mo", "4i", 0.3648, 0, 0.9044]]}}, "notes_on_the_results": {"notes": ["No lower state came from starting with parallel spins."]}, "run_times": {"relaxation_and_ground_state": ["The learned potential PET-MAD, first guess at the structure, which DFT may not use (11 atoms): 15 s on 4 vCPUs (AMD EPYC).", "r²SCAN single point, 2 runs (11 atoms): 14 s (50 k-points, spin-polarised) and 19 s (176 k-points, light settings) on 4 vCPUs (Intel Xeon).", "r²SCAN single point, 3 runs (11 atoms): from 5 s (176 k-points, spin-polarised, light settings) to 8 s (504 k-points) on 16 vCPUs (AMD EPYC), summing to 19 s.", "r²SCAN relaxation (11 atoms, 216 k-points, 6 steps): 30 s on 16 vCPUs (Intel Xeon).", "r²SCAN single point with band energies (11 atoms, 240 k-points, bands at 348 k-points): 34 s on 16 vCPUs (Intel Xeon).", "r²SCAN single point with density of states (11 atoms, 98 k-points, 784-point k-mesh for the density of states): 19 s on 16 vCPUs (Intel Xeon).", "r²SCAN+SOC single point with density of states (11 atoms, 98 k-points, 784-point k-mesh for the density of states): 70 s on 16 vCPUs (Intel Xeon).", "Together these used 49 vCPU-minutes."]}}